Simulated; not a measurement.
{"formula": "Np2ZrS6", "space_group": "C2/m", "property": "Bader charges", "method": {"name": "r²SCAN+rVV10, with Bader's analysis of the density", "program": "our DFT code", "known_error": "In our tests on over 100 crystals, our DFT code's and VASP's mean charges of an element differed by 0.01 e in the median, and by about 0.3 e at most, in perchlorates, where our DFT code's match a calculation with all the electrons."}, "notes": ["Sites are numbered by element in the order of the structure's list, and are given only where an element's atoms differ by 0.05 e or more.", "A Bader charge is not an oxidation state: in a salt it's usually smaller, and in an alloy it also counts how the atoms share the space.", "Our own script averages the atoms' charges, and gives any maximum of the density on a bond between two like atoms of a non-metal or metalloid to those atoms.", "The values leave out spin–orbit coupling.", "The remaining notes are on the crystal's structure and ground state.", "A partly filled 5f shell has several states in r²SCAN, and a calculation can end in one that is up to 0.1 eV per atom above the lowest, with another gap and another ranking of the magnetic orders.", "The ground state's moments on neptunium are the spins alone, without the orbital moments that spin–orbit coupling brings. The real moments on neptunium, and their order, may be quite different, or they may vanish.", "r²SCAN puts the filled 5f levels of neptunium too high and the empty ones too low, so the real gap may be much wider than r²SCAN's.", "r²SCAN+rVV10 can choose the wrong magnetic order, or give one to a crystal that really has none."], "caution": "The crystal's structure or ground state is in some doubt; see the notes after the results.", "structure": {"cell": {"a": 15.441, "b": 3.957, "c": 7.005, "beta": 90.8}, "sites": [["Np", "4i", 0.3108, 0, 0.7289], ["Zr", "2a", 0, 0, 0], ["S", "4i", 0.1653, 0, -0.0023], ["S", "4i", 0.1616, 0, 0.5177], ["S", "4i", 0.4867, 0, 0.7603]], "relaxed_in": "r²SCAN+rVV10", "starting_structure": "a calculated one from the Alexandria database"}, "values": {"mean_charges_e": {"Np": 2.03, "Zr": 2.22, "S": -1.05}, "charges_of_unlike_sites_e": {"S1": -1.11, "S2": -0.98, "S3": -1.05}, "mean_basin_volumes_Å3": {"Np": 18.8, "Zr": 12.8, "S": 27.3}}, "ground_state": {"method": "r²SCAN+rVV10", "program": "our DFT code", "energy_above_hull_meV_per_atom": 88, "magnetic_order": "antiferromagnetic", "kind_of_order_is_decided_in_this_method": false}, "notes_on_the_results": {"notes": ["The remaining notes are on the crystal's structure and ground state.", "The crystal's relaxation moved far from the starting structure.", "The crystal's strongest bonds, judged by their lengths, formed layers before its relaxation, and now form a three-dimensional network.", "The magnetic order is undecided, since the lowest states are too close to rank with confidence.", "The gap depends on the order: in r²SCAN+rVV10 and on the same k-points, another state, with a net moment of 6.0 μB per formula unit, has a gap that is 0.16 eV narrower."]}, "run_times": {"this_property": ["Our DFT code, r²SCAN+rVV10 single point with Bader charges (18 atoms, 96 k-points, spin-polarised): 91 s on 16 vCPUs (Intel Xeon)."]}}